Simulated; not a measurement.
{"formula": "C20H18N4O4", "space_group": "P-1", "property": "relaxed structure and formation energy", "method": {"name": "r²SCAN+rVV10", "program": "dft", "known_error": "On molecular and organic crystals with hydrogen in our tests, none with a Hubbard U, it put 14 formation energies 0.1 eV per atom below their measured enthalpies, and made volumes 5% too small, on average. Its competing phases and elements may have used any of our builds. Put on one zero, their energies agreed within 0.13 meV per atom in nine of ten, but about one magnetic run in fifty ended in another state."}, "notes": ["The hull is built from a list of measured and predicted phases of these elements, in the same method. Most of those were relaxed by a learned potential and then loosely by DFT, which in a few left the potential's cell as it was.", "The formation energy leaves out zero-point energy, which matters with so much hydrogen.", "The cohesive energy is relative to free atoms, and not to free molecules.", "An organic compound can lie far above the hull and still keep, since its bonds change only over high barriers.", "The groups are judged by their atoms' distances, and leave out bonds to metals.", "A label such as C1 counts that element's sites, in the structure's order.", "The formation energy is relative to graphite, H₂ molecules, O₂ molecules and N₂ molecules.", "Our list of phases has no other structure of this formula, so none was compared.", "In a crystal of molecules, the gap in r²SCAN+rVV10 was typically 35 to 45% narrower than by G₀W₀ in our tests."], "structure": {"cell": {"a": 6.561, "b": 8.47, "c": 8.544, "alpha": 67.27, "beta": 69.98, "gamma": 86.25}, "sites": [["C", "2i", -0.0013, 0.1025, 0.237], ["C", "2i", 0.0766, 0.529, 0.5289], ["C", "2i", 0.2261, 0.9014, 0.1544], ["C", "2i", 0.2374, 0.5657, 0.694], ["C", "2i", 0.2989, 0.5676, 0.8345], ["C", "2i", 0.3222, 0.7306, 0.2164], ["C", "2i", 0.3615, 0.6669, 0.5131], ["C", "2i", 0.3941, 0.2315, 0.3929], ["C", "2i", 0.4843, 0.6694, 0.7879], ["C", "2i", 0.4534, 0.2296, 0.5347], ["H", "2i", 0.103, 0.8872, 0.6374], ["H", "2i", 0.0973, 0.8989, 0.844], ["H", "2i", 0.1246, 0.2083, 0.1596], ["H", "2i", 0.202, 0.4953, 0.9747], ["H", "2i", 0.2739, 0.6519, 0.1584], ["H", "2i", 0.2504, 0.1542, 0.4225], ["H", "2i", 0.3609, 0.1514, 0.6741], ["H", "2i", 0.4989, 0.7558, 0.1606], ["H", "2i", 0.4637, 0.3258, 0.1066], ["O", "2i", 0.0976, 0.9417, 0.2901], ["O", "2i", 0.2654, 0.9905, 0.996], ["N", "2i", 0.0619, 0.4813, 0.6996], ["N", "2i", 0.2569, 0.6403, 0.4097]], "relaxed_in": "r²SCAN+rVV10", "before_relaxation": {"source": "a measured one from the Crystallography Open Database", "space_group": "P-1", "cell": {"a": 6.904, "b": 8.494, "c": 8.643, "alpha": 67.19, "beta": 70.36, "gamma": 87.17}, "sites": [["C", "2i", 0.0081, 0.1015, 0.2334], ["C", "2i", 0.0742, 0.5291, 0.5281], ["C", "2i", 0.222, 0.901, 0.1547], ["C", "2i", 0.2327, 0.5645, 0.6892], ["C", "2i", 0.2955, 0.5636, 0.8265], ["C", "2i", 0.3089, 0.7314, 0.2179], ["C", "2i", 0.3492, 0.6658, 0.5117], ["C", "2i", 0.4135, 0.2381, 0.3978], ["C", "2i", 0.4722, 0.6624, 0.7808], ["C", "2i", 0.4725, 0.2337, 0.5354], ["H", "2i", 0.0752, 0.8805, 0.6618], ["H", "2i", 0.0764, 0.9011, 0.8341], ["H", "2i", 0.1162, 0.1933, 0.1612], ["H", "2i", 0.2197, 0.4979, 0.9454], ["H", "2i", 0.2674, 0.6583, 0.1696], ["H", "2i", 0.2937, 0.1729, 0.4238], ["H", "2i", 0.3967, 0.1668, 0.654], ["H", "2i", 0.4585, 0.7504, 0.1691], ["H", "2i", 0.4827, 0.3365, 0.1296], ["O", "2i", 0.098, 0.9401, 0.2861], ["O", "2i", 0.2651, 0.9897, 0.9995], ["N", "2i", 0.0622, 0.4797, 0.6961], ["N", "2i", 0.2463, 0.6412, 0.4101]]}}, "values": {"formation_energy_eV_per_atom": -0.188, "energy_above_hull_meV_per_atom": 208, "cohesive_energy_eV_per_atom": 5.12, "band_gap_eV": 2.77, "gap_is_direct": false, "least_direct_gap_eV": 2.93, "density_g_per_cm3": 1.53, "volume_Å3_per_atom": 8.92, "magnetic_order": "none", "covalent_groups_of_non_metals_per_formula_unit": {"C20H18N4O4": 1}, "dimensions_of_bonding": 0, "is_polar": false, "nearest_neighbours_Å": {"C–H": 1.08, "C–O": 1.21, "C–N": 1.32}, "neighbours": {"C1": "3 H at 1.09 Å and 1 O at 1.45 Å", "C2": "2 N at 1.32 and 1.38 Å and 1 C at 1.44 Å", "C3": "2 O at 1.21 and 1.33 Å (124° apart) and 1 C at 1.51 Å", "C4 and C7": "1 N at 1.37 to 1.38 Å and 2 C at 1.39 to 1.41 Å", "C5, C8, C9 and C10": "1 H at 1.08 Å and 2 C at 1.39 to 1.40 Å (C–C–C 116 to 122°)", "C6": "2 H at 1.09 Å (109° apart), 1 N at 1.44 Å and 1 C at 1.51 Å (N–C–C 115°)", "H1, H2, H3, H4, H5, H6, H7, H8 and H9": "1 C at 1.08 to 1.09 Å", "O1": "2 C at 1.33 and 1.45 Å (115° apart)", "O2": "1 C at 1.21 Å", "N1": "2 C at 1.32 and 1.37 Å (105° apart)", "N2": "3 C (2 at 1.38 and 1 at 1.44 Å)"}, "lowest_mixture_of_other_formulas": [{"formula": "NH3·H2O", "space_group": "Pbca", "share_of_atoms": 0.457, "formation_energy_eV_per_atom": -0.675}, {"formula": "C", "share_of_atoms": 0.424}, {"formula": "NH4CH2O2N", "space_group": "Ibam", "share_of_atoms": 0.12, "formation_energy_eV_per_atom": -0.731, "structure_is_from": "the Materials Project"}], "energy_above_that_mixture_meV_per_atom": 208}, "measured": ["Measured at an unlisted temperature: a = 6.904 Å, b = 8.494 Å, c = 8.643 Å, α = 67.19°, β = 70.36° and γ = 87.17° (Guo et al., Acta Crystallographica E, 2012; COD 2235999). The relaxed volume is 6.4% smaller. In the measured cell, the relaxed fractional coordinates put every atom but H within 0.18 Å of its measured place, and every H within 0.36 Å. A measured place of H is often rough, above all where it was found with X-rays, which hardly see H and put it too near the atom that it is bonded to.", "Measured: volume 9.52 Å³/atom (296 K, diffraction)."], "notes_on_the_results": {"notes": ["DFT reaches this structure both by itself and after a learned potential has taken the relaxation's first steps. No distortion of lower symmetry was looked for, except any that an order of spins or orbitals brings, so the crystal may be unstable against one.", "Its volume ends 6% smaller than in the measured structure from which it began. The calculation leaves out thermal and zero-point expansion.", "The strongest bonds, judged by their lengths, form separate C₂₀H₁₈O₄N₄ groups, and the shortest contact between those is H–H at 2.27 Å. Between atoms other than H it is O–O at 3.12 Å.", "No moments survive from a start with parallel spins.", "The band gap is indirect, from a point near k = (0.33, −0.05, 0.43) to Γ. The least direct gap lies at a point near k = (−0.14, 0.06, 0.33). Here k is in the reciprocal axes of the conventional cell."]}, "run_times": {"relaxation_and_ground_state": ["The learned potential PET-MAD, first guess at the structure, which DFT may not use (46 atoms): 33 s on 4 vCPUs (AMD EPYC).", "r²SCAN+rVV10 single point, 2 runs (46 atoms, spin-polarised): 13 s (24 k-points) and 13 s (36 k-points) on 16 vCPUs (AMD EPYC).", "r²SCAN+rVV10 relaxation, 4 runs (46 atoms): from 15 s (18 k-points, 7 steps) to 27 s (24 k-points, 16 steps) on 16 vCPUs (AMD EPYC), summing to 79 s.", "r²SCAN+rVV10 single point with band energies, 2 runs (46 atoms, 36 k-points): 9 s (bands at 37 k-points) and 18 s (bands at 117 k-points) on 16 vCPUs (AMD EPYC).", "Together these used 37 vCPU-minutes."]}}